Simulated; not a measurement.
{"conductor": "NbAs (TaAs type)", "space_group": "I4_1md (109)", "shape": "a free-standing wire along [110]", "atoms_in_the_bare_cut's_repeat": "Nb29As29", "nominal_diameter_nm_at_r²SCAN's_lattice": 1.63, "series": ["The wires of NbAs (TaAs type) along [110]"], "about": "The ballistic conductance counts the channels that are open along the current, with the atoms at rest. It's the most that this perfect periodic structure could pass, with ideal contacts, and isn't a resistivity: a real line conducts far less once it's longer than a mean free path, and roughness can scatter its surface's states most.", "method": "Plane-wave PAW DFT in VASP, in r²SCAN, PBEsol and RPBE, at 450 eV, with the datasets As and Nb_pv, about 11 Å of vacuum and no dipole correction. The structure is r²SCAN's, and in PBEsol and RPBE it's scaled evenly to that method's own bulk volume, without being relaxed again. The self-consistent run, which gives the work function, has a Gaussian smearing of 0.06 eV, and k-points that span 60 Å or more. In its fixed potential we took the bands and their slopes at 17 k-points in r²SCAN. Our own script then continued each level linearly across its cell of that mesh, found the chemical potential at 300 K, and averaged the number of open channels over the electrons' energies. The bulk's values are calculated likewise, along the same direction, with our tests' finer mesh and shorter step, which may still leave them a few per cent too high. The nominal diameter and cross-section are those of a cylinder that holds the conductor's atoms at the bulk's mean volume for an atom. The excess energy is at 0 K, over as much of the bulk crystal as its atoms make. 1 fΩ m² is 10⁻¹⁵ Ω m², and one quantum is 77.5 µS.", "structure_found_by": "Of the round cuts of about this diameter through the crystal, we took the one that breaks the fewest bonds for its girth and keeps near the formula, by a count of bonds and not by DFT. It keeps r²SCAN's bulk lattice along its axis, in the shortest repeat. PBEsol relaxed all its atoms, both as cut and from a shaken start with no symmetry. The shaken one ended no lower, to within 15 meV, so r²SCAN then relaxed the other. Longer repeats and other packings weren't searched, so it needn't be the lowest form, and a real wire might reconstruct or break up. r²SCAN's relaxation has 0.1 eV of smearing, and k-points that span 40 Å or more. With those it also tried a start with parallel moments and one with mixed signs. The cell is 0.020 eV lower with moments, so it was relaxed again with them, and the other methods start from those. Each method's final run also started from larger moments, whose state is taken, with no further relaxation, if it's over 3 meV lower. Another magnetic order may be lower still.", "tests": "Our sums gave free electrons' exact conductance within 1% in one, two and three dimensions, but they can miscount at a node or a small gap, usually upwards, unless the mesh there is very fine. Several metals' bulk conductances are within about 1% of those that a second code, our DFT code, gave by another method, and CoSi's and CuAl2's within 3%. A finer mesh moved most tested bulks' by at most about 1%. In six wires, of Cu, Ru, Mo, NiAl, CoSi and NbAs, a cutoff of 600 eV, 5 Å more vacuum or denser k-points in the self-consistent run moved r²SCAN's conductance by at most 1.3%, its excess energy by 0.2% and its work function by 0.09 eV (2%). Two other settings matter more. ", "lab_check": "The conductance hasn't been checked against measurements. The work functions missed our check, on 24 clean faces of ten elements, in films of 1.5 nm or more, against Derry, Kern and Worth's recommended values (as arXiv:1902.07811 quotes them). On average r²SCAN's were 0.28 eV (5.9%) off, PBEsol's 0.20 eV (4.2%) and RPBE's 0.41 eV (8.7%), mostly too low, where our mark was 5%. Their changes between faces were 38 to 43% off, against a mark of 35%, though about 89% had the right sign.", "doubts": ["Some of these results are doubtful; see the notes after them."], "results": {"r²SCAN": {"ballistic_conductance_along": {"[110]": {"in_quanta_of_2e2_over_h": 4.67, "per_area_of_the_cross_section_per_fOhm_m2": 0.173, "the_bulk's_per_fOhm_m2": 0.0521, "over_the_bulk's": 3.31, "percent_in_the_up_spin": 50, "conductivity_over_the_bulk's_if_all_states_had_one_lifetime": 1.37}}, "density_of_states_at_the_chemical_potential_per_eV_and_atom_of_the_conductor": 0.38, "the_bulk's_density_of_states": 0.0445, "work_function_eV": 4.52, "excess_energy_eV_per_atom": 0.421, "excess_energy_per_nominal_surface_J_m2": 1.55, "moments_in_the_atoms'_spheres_muB": {"least": -0.11, "most": 0.7, "sum": 0.84}}, "PBEsol": {"lengths_scaled_by": 0.9915, "ballistic_conductance_along": {"[110]": {"in_quanta_of_2e2_over_h": 4.44, "per_area_of_the_cross_section_per_fOhm_m2": 0.167, "the_bulk's_per_fOhm_m2": 0.0565, "over_the_bulk's": 2.95, "conductivity_over_the_bulk's_if_all_states_had_one_lifetime": 1.02}}, "density_of_states_at_the_chemical_potential_per_eV_and_atom_of_the_conductor": 0.502, "the_bulk's_density_of_states": 0.0483, "work_function_eV": 4.51, "excess_energy_eV_per_atom": 0.467, "excess_energy_per_nominal_surface_J_m2": 1.75, "moments_in_the_atoms'_spheres_muB": "none"}, "RPBE": {"lengths_scaled_by": 1.0074, "ballistic_conductance_along": {"[110]": {"in_quanta_of_2e2_over_h": 4.85, "per_area_of_the_cross_section_per_fOhm_m2": 0.177, "the_bulk's_per_fOhm_m2": 0.0556, "over_the_bulk's": 3.18, "percent_in_the_up_spin": 49, "conductivity_over_the_bulk's_if_all_states_had_one_lifetime": 1.2}}, "density_of_states_at_the_chemical_potential_per_eV_and_atom_of_the_conductor": 0.492, "the_bulk's_density_of_states": 0.0529, "work_function_eV": 4.33, "excess_energy_eV_per_atom": 0.346, "excess_energy_per_nominal_surface_J_m2": 1.26, "moments_in_the_atoms'_spheres_muB": {"least": -0.02, "most": 0.4, "sum": 0.56}}}, "agreement_on_the_conductance_per_area": {"[110]": {"range_across_methods_as_percent_of_their_mean": 6, "it_is": "above the bulk's in every method"}}, "inside_the_wire": {"about": "In r²SCAN. The shares of the conductance along [110] weigh each state by its projections on the atoms' spheres, which favour d orbitals.", "a_bond_joins_atoms_of_the_ideal_cut_within_A": 3.16, "percent_of_the_bulk's_bonds_lost": 14, "mean_change_in_a_bond's_length_percent": 3.3, "widest_distance_across_between_nuclei_A": 16.7, "percent_of_atoms_that_lost_a_bond": 45, "percent_of_the_conductance_on_those": 52}, "structure_in_r²SCAN": {"repeat_A": [[4.9062, 0.0, 0.0]], "currents'_directions": {"[110]": [1.0, 0.0, 0.0]}, "atoms_A": [["Nb", 0.061, 6.694, 11.199], ["As", 2.513, 6.715, 12.172], ["Nb", 2.482, 9.116, 11.18], ["Nb", 2.514, 4.286, 11.246], ["As", 0.042, 9.168, 12.14], ["As", 0.053, 4.258, 12.206], ["As", 1.287, 7.902, 9.226], ["As", 3.764, 5.463, 9.219], ["Nb", 1.266, 7.926, 14.112], ["Nb", 3.738, 5.537, 14.144], ["Nb", 3.739, 7.889, 8.324], ["Nb", 1.313, 5.446, 8.295], ["As", 3.721, 7.969, 15.125], ["As", 1.285, 5.521, 15.154], ["As", 1.283, 3.043, 9.336], ["As", 3.755, 10.296, 9.252], ["Nb", 1.296, 3.046, 14.202], ["Nb", 3.712, 10.422, 14.113], ["Nb", 0.06, 11.679, 11.135], ["Nb", 0.028, 1.731, 11.247], ["As", 2.481, 11.552, 12.106], ["As", 2.515, 1.888, 12.218], ["Nb", 1.283, 10.339, 8.274], ["Nb", 3.725, 2.925, 8.451], ["As", 1.271, 10.345, 15.017], ["As", 3.737, 3.136, 15.102], ["As", -1.193, 7.606, 5.739], ["Nb", 2.501, 6.763, 17.109], ["As", 1.277, 10.375, 5.493], ["As", 3.649, 3.607, 5.9], ["Nb", 0.071, 9.242, 17.02], ["Nb", 0.029, 4.282, 17.077], ["Nb", 1.254, 7.999, 6.528], ["As", 0.052, 6.778, 18.135], ["As", 3.713, 0.213, 9.207], ["As", 1.273, 13.068, 9.078], ["Nb", 3.753, 0.72, 14.148], ["Nb", 1.254, 12.739, 14.024], ["Nb", -1.18, 10.527, 6.474], ["Nb", 1.194, 3.08, 6.59], ["As", 2.513, 9.235, 18.08], ["As", 2.497, 4.315, 18.137], ["Nb", 3.712, 12.629, 8.266], ["Nb", 1.247, 0.679, 8.478], ["As", 3.667, 12.967, 15.022], ["As", 1.344, 0.512, 15.152], ["As", -1.161, 13.272, 5.753], ["As", 1.17, 0.521, 5.898], ["Nb", 2.552, 11.475, 16.954], ["Nb", 2.45, 2.047, 17.058], ["Nb", 2.559, 13.846, 11.183], ["Nb", 2.398, -0.44, 11.385], ["As", 0.095, 14.158, 12.18], ["As", -0.052, -0.776, 12.31], ["Nb", 1.286, 12.712, 6.465], ["Nb", 3.633, 0.972, 6.63], ["As", 0.141, 12.081, 17.412], ["As", -0.046, 1.456, 17.529]], "their_moments_muB": [0.0, 0.0, 0.0, 0.02, 0.0, 0.0, 0.0, 0.0, 0.0, -0.01, 0.0, 0.02, 0.0, 0.0, 0.0, 0.0, 0.04, 0.0, 0.0, -0.07, 0.0, -0.01, 0.0, 0.03, 0.0, 0.0, 0.0, 0.0, 0.0, -0.01, 0.0, -0.01, 0.0, 0.0, -0.01, 0.0, -0.1, 0.0, 0.01, 0.07, 0.0, 0.0, 0.0, 0.22, 0.0, 0.0, 0.0, 0.01, 0.0, 0.0, -0.04, 0.71, 0.0, -0.01, 0.01, 0.02, 0.0, 0.0]}, "notes_on_the_results": {"doubts": ["An atom moved by 2.1 Å from the ideal cut, so this has partly rebuilt itself, and may no longer have the named faces or the crystal's packing.", "It has moments in r²SCAN, unlike the bulk in these runs. r²SCAN tends to overestimate a metal's moments, so they may be too large or spurious.", "The methods differ by over half on the largest moment, which is part of their spread.", "Its moments gain only 20 meV, on few k-points, and weren't checked on denser ones, which removed some such gains in other wires."]}, "run_times": ["r²SCAN relaxation of a bulk crystal, in VASP, 2 runs (4 atoms): 49 to 277 s each on 16 vCPUs (AMD EPYC).", "r²SCAN bands of a bulk crystal, in VASP (4 atoms): 8,225 s on 32 vCPUs (AMD EPYC).", "PBEsol relaxation of a bulk crystal, in VASP, 2 runs (4 atoms): 22 to 97 s each on 16 vCPUs (AMD EPYC, Intel Xeon).", "PBEsol bands of a bulk crystal, in VASP (4 atoms): 2,937 s on 32 vCPUs (AMD EPYC).", "RPBE relaxation of a bulk crystal, in VASP, 2 runs (4 atoms): 27 to 112 s each on 16 vCPUs (AMD EPYC, Intel Xeon).", "RPBE bands of a bulk crystal, in VASP (4 atoms): 5,113 s on 32 vCPUs (AMD EPYC).", "PBEsol relaxation of a wire, in VASP, which ended unfinished (58 atoms): 29,639 s on 32 vCPUs (Intel Xeon).", "PBEsol relaxation of a wire, in VASP, 2 runs (58 atoms): 4,362 to 16,631 s each on 32 vCPUs (AMD EPYC).", "r²SCAN relaxation of a wire, in VASP, which ended unfinished, 6 runs (58 atoms): 8,456 to 35,871 s each on 32 vCPUs (AMD EPYC).", "r²SCAN single point of a wire, in VASP, 3 runs (58 atoms): 5,783 to 8,771 s each on 32 vCPUs (AMD EPYC, Intel Xeon).", "r²SCAN relaxation of a wire, in VASP (58 atoms): 8,508 s on 32 vCPUs (AMD EPYC).", "r²SCAN bands of a wire, in VASP (58 atoms): 10,715 s on 32 vCPUs (Intel Xeon).", "r²SCAN single point of a bulk crystal, in VASP (4 atoms): 190 s on 16 vCPUs (AMD EPYC).", "PBEsol bands of a wire, in VASP (58 atoms): 10,676 s on 32 vCPUs (Intel Xeon).", "PBEsol single point of a wire, in VASP (58 atoms): 4,001 s on 32 vCPUs (AMD EPYC).", "PBEsol single point of a bulk crystal, in VASP (4 atoms): 62 s on 16 vCPUs (AMD EPYC).", "RPBE bands of a wire, in VASP (58 atoms): 7,981 s on 32 vCPUs (AMD EPYC).", "RPBE single point of a wire, in VASP (58 atoms): 4,161 s on 32 vCPUs (Intel Xeon).", "RPBE single point of a bulk crystal, in VASP (4 atoms): 64 s on 16 vCPUs (AMD EPYC)."]}